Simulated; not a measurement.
{"what": "The passage of one Na atom through graphene with a Stone–Wales defect.", "series": ["Metals through graphene with a Stone–Wales defect (the metal changes)", "Na through openings in graphene (the opening changes)", "Na through sheets with a Stone–Wales defect (the sheet changes)"], "method": "Plane-wave PAW DFT in our DFT code, with a smooth cutoff about 390 eV, Gaussian smearing of 0.05 eV, a dipole correction and a search for lower electronic states at each minimum and top. Structures, and every value that names no other method, are from r²SCAN+rVV10 on a shifted 2×2 k-mesh, at its own lattice constant. The values of HSE06+rVV10, rev-vdW-DF2, RPBE are single points at those structures, and not their own minima or saddles. HSE06's rVV10 has our DFT code's own fitted damping. RPBE has no dispersion. Each value under energies includes the change that r²SCAN+rVV10 gave on a shifted 4×4 k-mesh. The periodic cell is neutral, with one guest, and the sheet free-standing, with no substrate, metal film or field. Energies are static, with no zero-point or thermal terms, and with collinear spin and no spin–orbit coupling.", "search": "The learned potential PET-MAD-S 1.6 proposed the structures: it dropped the atom on up to ten spots of each face (or of one, where they're alike) and put it at 16 random places in the sheet, all within 2.5 Å of the defect's middle, and relaxed 15 ways through, of which 2 had their minima relaxed in DFT. The minima and tops given here were then relaxed in r²SCAN+rVV10, with every atom free and the cell fixed, the tops by a climbing elastic band. The atom was also dropped into the widest channel in r²SCAN+rVV10 itself. The path is the lowest over all those hops, which may be joined through copies by symmetry. Hops that looked far lower than the highest weren't climbed. No path was tried on which the atom stays behind in place of one of the sheet's, so a lower route may exist. The landings and the path were chosen on the coarser k-mesh. In choosing the deepest minimum, one more within 0.15 eV of the lowest was also compared on the finer one.", "lab_check": "The barriers are unchecked, as we found no measured one for a metal's passage through a known opening. Against related measurements, mostly on supported sheets or bulk crystals, r²SCAN+rVV10 missed two of our marks. Taking a top under the free atom's energy plus 0.3 eV as passable, it gave 4 of 5 reported outcomes (3 of them inferred with DFT's help), but not the only one that was blocked, Au at bilayer silica. For K on graphene it gave a binding 46% (0.46 eV) stronger, and a height just over 7% lower, than those on graphite, against marks of 25% and 7%. It met our marks on 6 bond lengths in graphene's holes (1.2% off on average; 4 are EXAFS fits of N-doped carbon powders) and on adatoms' sites and magnetism (5 of 6 right, but not Co's site).", "known_errors": "The search can miss a lower path or minimum. A second one, with other random starts and twice the effort, moved 5 of 58 random cases' barriers by over 0.1 eV: one down by 0.4 eV (53%), and four up by 8 to 14%. Another learned potential led DFT to a barrier over 0.1 eV lower in 2 of 27 (by 4 to 5%), and to such a deeper minimum in 1 of 28 (by 7% of its binding). Cells about twice as large moved 10 barriers by 0.05 eV on average (1.5% of their mean, but 45% of the smallest), and their binding energies by up to 7%, though the cases that depend most on the k-mesh weren't among them. In 4 cases VASP, on the same structures, differed by up to 0.02 eV in the barrier (at most 8%) and up to 0.13 eV in the binding energy (29% of that one).", "definitions": "A minimum counts if the guest has pulled none of the sheet's atoms from its place and lies within 3.3 Å of the defect's axis, or else only where no other was found. A landing is the lowest such one that an atom dropped from that side relaxed into, which can lie within the sheet, or at which the proposed paths stopped at over 0.5 Å from the middle on that side, if the way from there has the same top. A barrier is the path's top over that landing, so it leaves out the energy to get away again afterwards. The binding energy is the free atom's and the empty sheet's, less that of the deepest minimum that counts, which needn't lie on the path. A height is over the sheet's middle plane, as that lies about the atom. The solid metal is bcc Na.", "empty_sheet": {"cell": "C72", "unstrained_lattice_constant_A": 2.455, "faces_are_alike": true, "widest_straight_channel_radius_to_the_nuclei_A": 1.5, "buckling_A": 1.22, "cell_moment_muB": {"r²SCAN+rVV10": 0.0, "HSE06+rVV10": 0.0, "rev-vdW-DF2": 0.0, "RPBE": 0.0}, "work_function_of_the_upper_face_eV": 4.31, "about": "This is the lowest form that was found from starts near the plain cut. One whose atoms have hopped to other sites could be lower.", "largest_move_as_the_opening_relaxed_A": 0.65}, "free_atom_moment_muB": {"r²SCAN+rVV10": 1.0, "HSE06+rVV10": 1.0, "rev-vdW-DF2": 1.0, "RPBE": 1.0}, "energies": {"barrier_from_above_eV": {"r²SCAN+rVV10": 8.46, "HSE06+rVV10": 9.07, "rev-vdW-DF2": 8.21, "RPBE": 8.21}, "binding_energy_eV": {"r²SCAN+rVV10": 1.33, "HSE06+rVV10": 1.22, "rev-vdW-DF2": 1.13, "RPBE": 0.9}, "top_over_the_free_atom_eV": {"r²SCAN+rVV10": 7.13, "HSE06+rVV10": 7.86, "rev-vdW-DF2": 7.08, "RPBE": 7.31}, "deepest_minimum_over_the_solid_metal_eV": {"r²SCAN+rVV10": -0.19}, "top_over_the_solid_metal_eV": {"r²SCAN+rVV10": 8.26}, "deepest_minimum_over_an_adatom_on_the_perfect_sheet_eV": {"r²SCAN+rVV10": -0.4, "HSE06+rVV10": -0.42, "rev-vdW-DF2": -0.42, "RPBE": -0.46}, "top_over_an_adatom_on_the_perfect_sheet_eV": {"r²SCAN+rVV10": 8.06, "HSE06+rVV10": 8.65, "rev-vdW-DF2": 7.79, "RPBE": 7.75}}, "agreement": {"barrier_from_above": "The 4 functionals span 0.86 eV (10% of r²SCAN+rVV10's value), and agree on the sign.", "binding_energy": "The 4 functionals span 0.43 eV (32% of r²SCAN+rVV10's value), and agree on the sign.", "top_over_the_free_atom": "The 4 functionals span 0.78 eV (11% of r²SCAN+rVV10's value), and agree on the sign."}, "rates": {"about": "log₁₀ of the passages a second of an atom at the upper landing, by Arrhenius's law with an assumed, and not calculated, attempt frequency of 10¹³ per second. It leaves out getting away on the far side, and the atom's leaving by easier ways.", "at_100_C": {"r²SCAN+rVV10": -101.3, "HSE06+rVV10": -109.5, "rev-vdW-DF2": -97.9, "RPBE": -97.9, "spread_in_decades": 11.6}, "at_400_C": {"r²SCAN+rVV10": -50.3, "HSE06+rVV10": -54.9, "rev-vdW-DF2": -48.5, "RPBE": -48.5, "spread_in_decades": 6.4}}, "landing_from_above": {"height_A": 2.13, "nearest_neighbours_A": {"C": [2.56, 2.59, 2.61, 2.64, 2.72, 2.79, 2.79]}, "guest_hirshfeld_moment_muB": 0.0, "guest_bader_charge_e": 0.92, "largest_move_of_a_sheet_atom_A": 0.08, "cell_moment_muB": {"r²SCAN+rVV10": 0.0, "HSE06+rVV10": 1.0, "rev-vdW-DF2": 0.0, "RPBE": 0.0}, "about_the_moments": "On the finer k-mesh r²SCAN+rVV10 gives the cell 0.75 μB, so these moments, and the splitting of any levels, come partly from the coarser one.", "work_function_of_the_upper_face_eV": 3.12}, "top_of_the_path": {"height_A": -0.18, "nearest_neighbours_A": {"C": [2.1, 2.11, 2.15, 2.16, 2.29, 2.29, 2.56, 2.56]}, "guest_hirshfeld_moment_muB": 0.01, "guest_bader_charge_e": 0.82, "sheet_bonds_opened": ["C–C from 1.47 to 3.75 Å", "C–C from 1.47 to 3.76 Å"], "largest_move_of_a_sheet_atom_A": 2.77, "cell_moment_muB": {"r²SCAN+rVV10": 1.0, "HSE06+rVV10": 1.0, "rev-vdW-DF2": 1.0, "RPBE": 1.0}, "work_function_of_the_upper_face_eV": 4.32, "energy_of_bending_the_sheet_alone_eV": 8.24}, "path": {"about": "From above to below, in r²SCAN+rVV10, without the finer mesh. Energies count from the landing from above, and the images' include the smearing's entropy.", "steps": [{"minimum_eV": 0.0, "height_A": 2.13, "nearest_neighbours_A": {"C": [2.56, 2.59, 2.61, 2.64, 2.72, 2.79, 2.79]}}, {"hop": "not climbed, as it looked far lower than the highest"}, {"minimum_eV": 5.15, "height_A": 2.25, "nearest_neighbours_A": {"C": [2.55, 2.62, 2.66, 2.66, 2.67]}}, {"hop": "climbed", "top_eV": 8.45, "images_height_A": [2.25, 2.2, 1.85, 0.96, -0.18, -1.16, -2.0, -2.18, -2.24], "images_eV": [5.15, 5.37, 5.79, 6.99, 8.45, 7.01, 5.46, 4.96, 4.58], "images_cell_moment_muB": [1.0, 1.0, 1.0, 1.0, 1.0, 1.0, 1.0, 0.9, 1.0]}, {"minimum_eV": 4.58, "height_A": -2.24, "nearest_neighbours_A": {"C": [2.37, 2.5]}}, {"hop": "climbed", "top_eV": 5.26, "images_height_A": [-2.24, -2.36, -2.32, -2.32, -2.19, -2.14, -2.19, -2.27, -2.27], "images_eV": [4.58, 4.59, 4.58, 4.58, 4.68, 5.26, 4.71, 4.6, 4.42], "images_cell_moment_muB": [1.0, 1.0, 1.0, 1.0, 0.9, 1.0, 0.0, 1.0, 1.0]}, {"minimum_eV": 4.42, "height_A": -2.27, "nearest_neighbours_A": {"C": [2.3]}}, {"hop": "not climbed, as it looked far lower than the highest"}, {"minimum_eV": 0.0, "height_A": -2.13, "nearest_neighbours_A": {"C": [2.56, 2.59, 2.61, 2.64, 2.72, 2.79, 2.79]}}], "crosses_this_far_from_the_axis_A": 0.2, "higher_paths_tops_eV": [10.41]}, "structures": {"about": "Cartesian positions in Å, from r²SCAN+rVV10, of the guest and of 24 of the sheet's atoms about its way.", "cell": [[14.728, 0.0, 0.0], [-7.364, 12.755, 0.0], [0.0, 0.0, 14.0]], "empty": ["C -0.31 -0.54 -0.22", "C 0.31 0.54 0.22", "C -1.68 2.41 0.21", "C -0.36 1.84 0.38", "C -1.77 3.87 0.25", "C 1.77 -3.87 -0.25", "C 0.36 -1.84 -0.38", "C 1.68 -2.41 -0.21", "C 1.77 0.61 0.38", "C 2.93 -0.25 0.21", "C 0.72 2.67 0.61", "C 1.95 1.96 0.61", "C 0.66 4.04 0.56", "C 2.92 -1.69 0.00", "C 4.24 0.40 0.25", "C 3.17 2.60 0.56", "C -4.24 -0.40 -0.25", "C -3.17 -2.60 -0.55", "C -2.93 0.25 -0.21", "C -1.77 -0.61 -0.38", "C -2.92 1.69 0.00", "C -0.66 -4.04 -0.55", "C -1.95 -1.96 -0.61", "C -0.72 -2.67 -0.61"], "landing_from_above": ["Na -1.60 0.28 2.01", "C -0.31 -0.55 -0.24", "C 0.33 0.55 0.22", "C -1.68 2.42 0.22", "C -0.35 1.83 0.41", "C -1.77 3.87 0.28", "C 1.77 -3.87 -0.27", "C 0.35 -1.83 -0.41", "C 1.68 -2.41 -0.22", "C 1.76 0.61 0.41", "C 2.93 -0.25 0.23", "C 0.73 2.68 0.69", "C 1.96 1.97 0.69", "C 0.67 4.05 0.62", "C 2.92 -1.68 0.00", "C 4.23 0.40 0.28", "C 3.17 2.60 0.62", "C -4.24 -0.41 -0.28", "C -3.17 -2.60 -0.61", "C -2.93 0.25 -0.24", "C -1.76 -0.61 -0.42", "C -2.92 1.69 -0.01", "C -0.66 -4.05 -0.61", "C -1.95 -1.97 -0.68", "C -0.73 -2.68 -0.68"], "top_of_the_path": ["Na -0.15 0.09 -0.79", "C 0.83 -1.22 -2.19", "C 1.48 -0.10 -2.21", "C -1.90 2.52 0.28", "C -0.69 1.91 0.11", "C -1.89 3.94 0.28", "C 1.83 -3.91 -0.16", "C 0.59 -2.06 -1.09", "C 1.85 -2.56 -0.57", "C 2.08 0.52 -1.10", "C 3.14 -0.32 -0.58", "C 0.57 2.46 -0.17", "C 1.85 1.81 -0.47", "C 0.57 3.91 0.03", "C 3.06 -1.77 -0.50", "C 4.30 0.37 -0.15", "C 3.04 2.50 -0.12", "C -4.36 -0.33 0.28", "C -3.10 -2.45 0.03", "C -3.13 0.39 0.28", "C -2.00 -0.35 0.11", "C -3.13 1.81 0.36", "C -0.64 -3.89 -0.12", "C -1.85 -1.72 -0.16", "C -0.64 -2.51 -0.47"]}, "run_times": ["relaxation with r²SCAN+rVV10 in our DFT code (2 atoms): 4 s on 8 vCPUs (AMD EPYC).", "starting structures, relaxed by the learned potential PET-MAD-S 1.6 (72 atoms): 119 s on 4 vCPUs (AMD EPYC).", "r²SCAN+rVV10 relaxations in our DFT code, with searches for lower electronic states, 14 runs (72 to 73 atoms): 77 to 349 s each on 16 vCPUs (AMD EPYC).", "a search for resting places and paths, by the learned potential PET-MAD-S 1.6 (73 atoms): 2,902 s on 8 vCPUs (AMD EPYC).", "r²SCAN+rVV10 climbing elastic band in our DFT code, with a search for lower electronic states at its top, 3 runs (73 atoms): 603 to 1,253 s each on 16 vCPUs (AMD EPYC, Intel Xeon).", "single points in our DFT code, with searches for lower electronic states, by r²SCAN+rVV10, rev-vdW-DF2, RPBE, 5 runs (1 to 73 atoms): 38 to 583 s each on 16 vCPUs (AMD EPYC, Intel Xeon 6975P-C).", "HSE06+rVV10 single point in our DFT code, started from r²SCAN+rVV10's, with searches for lower electronic states, 4 runs (1 to 73 atoms): 14 to 49 s each on one H200.", "single points in our DFT code, with searches for lower electronic states, by r²SCAN+rVV10 (72 atoms): 154 s on 16 vCPUs (AMD EPYC).", "r²SCAN+rVV10 relaxation of the solid metal in our DFT code (1 atoms): 13 s on 8 vCPUs (AMD EPYC)."]}